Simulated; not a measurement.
{"formula": "MgSnAs2", "space_group": "I-42d", "property": "Seebeck coefficient against doping and temperature", "of": {"carriers": "electrons"}, "method": {"name": "Boltzmann equation at a constant relaxation time, on r²SCAN's bands with spin–orbit coupling and without rVV10", "program": "The DFT code and BoltzTraP2 26.3.1", "known_error": "In our tests on 18 doped crystals with gaps under 1 eV in r²SCAN, it missed 76 measured coefficients by 24 μV/K in the median, and nine in ten by under 100."}, "notes": ["BoltzTraP2 interpolated the bands from 115 k-points that symmetry leaves distinct, and misses further points near the edges by about 6 meV.", "Each mass is that of one parabolic band with as many electrons and the same conductivity or Seebeck coefficient.", "The values without an axis are for grains of all orientations side by side.", "While one sign of carrier conducts, the coefficient depends on how the relaxation time changes with energy, and not on its length. The second set of values has scattering in proportion to the density of states, which in doped crystals missed measurements by more, nearly always falling short, and sometimes had the wrong sign.", "Doping only moves the Fermi level in the static crystal's bands, which is crude at 10²¹ per cm³. Phonon drag and polarons are left out, and whether the crystal can be so doped or so heated isn't calculated."], "caution": "Some of these results are doubtful; see the notes after them.", "structure": {"cell": {"a": 6.072, "c": 11.871}, "sites": [["Mg", "4a", 0, 0, 0], ["Sn", "4b", 0, 0, 0.5], ["As", "8d", 0.2499, 0.25, 0.125]], "relaxed_in": "r²SCAN+rVV10", "starting_structure": "a calculated one from the Materials Project"}, "values": {"net_doping_per_cm3": [1e+18, 1e+19, 1e+20, 1e+21], "seebeck_coefficient_microvolt_per_K": {"300 K": [-202, -67, -36, null], "600 K": [-294, -128, -81, null], "900 K": [-367, -195, -132, null]}, "seebeck_coefficient_with_scattering_by_density_of_states_microvolt_per_K": {"300 K": [-149, -29, 31, null], "600 K": [-230, -67, 32, null], "900 K": [-286, -108, 14, null]}, "seebeck_coefficient_by_axis_microvolt_per_K": {"a": {"300 K": [-202, -67, -38, null], "600 K": [-295, -129, -85, null], "900 K": [-370, -198, -140, null]}, "c": {"300 K": [-201, -66, -34, null], "600 K": [-292, -126, -72, null], "900 K": [-362, -188, -115, null]}}, "conductivity_over_relaxation_time_1e18_per_ohm_m_s": {"300 K": [0.26, 2.1, 12, null], "600 K": [0.23, 2.0, 11, null], "900 K": [0.19, 1.7, 9.5, null]}, "conductivity_over_relaxation_time_by_axis_1e18_per_ohm_m_s": {"a": {"300 K": [0.26, 2.1, 12, null], "600 K": [0.23, 2.0, 11, null], "900 K": [0.19, 1.7, 9.9, null]}, "c": {"300 K": [0.27, 2.2, 11, null], "600 K": [0.23, 2.0, 10, null], "900 K": [0.19, 1.7, 8.9, null]}}, "undoped_seebeck_coefficient_microvolt_per_K": {"600 K": -569, "900 K": -364}, "undoped_seebeck_coefficient_with_scattering_by_density_of_states_microvolt_per_K": {"600 K": -810, "900 K": -533}, "undoped_seebeck_coefficient_by_axis_microvolt_per_K": {"a": {"600 K": -577, "900 K": -370}, "c": {"600 K": -553, "900 K": -350}}, "undoped_conductivity_over_relaxation_time_1e18_per_ohm_m_s": {"600 K": 0.00025, "900 K": 0.011}, "undoped_conductivity_over_relaxation_time_by_axis_1e18_per_ohm_m_s": {"a": {"600 K": 0.00025, "900 K": 0.011}, "c": {"600 K": 0.00026, "900 K": 0.012}}, "undoped_carriers_of_each_sign_per_cm3": {"600 K": 920000000000000.0, "900 K": 5e+16}, "fermi_level_above_the_conduction_band_bottom_eV": {"300 K": [0.02, 0.15, 0.47, null], "600 K": [-0.04, 0.13, 0.43, null], "900 K": [-0.13, 0.08, 0.37, null]}, "conductivity_mass_in_electron_masses": {"300 K": [0.11, 0.13, 0.24, null], "600 K": [0.12, 0.14, 0.26, null], "900 K": [0.15, 0.17, 0.3, null]}, "seebeck_mass_in_electron_masses": {"300 K": [0.098, 0.11, 0.26, null], "600 K": [0.1, 0.11, 0.3, null], "900 K": [0.13, 0.14, 0.37, null]}, "highest_power_factor_over_relaxation_time_1e10_W_per_m_K2_s": {"300 K": 2.1, "600 K": 14, "900 K": 38}, "doping_at_that_power_factor_per_cm3": {"300 K": 1e+20, "600 K": 2e+20, "900 K": 3e+20}, "seebeck_coefficient_at_that_power_factor_microvolt_per_K": {"300 K": -40, "600 K": -93, "900 K": -138}, "with_a_coefficient_of_at_least_100_microvolt_per_K": {"highest_power_factor_over_relaxation_time_1e10_W_per_m_K2_s": {"300 K": 1.2, "600 K": 3.2}, "doping_at_that_power_factor_per_cm3": {"300 K": 3e+18, "600 K": 9e+18}, "seebeck_coefficient_at_that_power_factor_microvolt_per_K": {"300 K": -135, "600 K": -132}}, "gap_of_these_bands_eV": 0.97}, "ground_state": {"method": "r²SCAN+rVV10", "program": "dft", "energy_above_hull_meV_per_atom": 0, "magnetic_order": "none"}, "notes_on_the_results": {"notes": ["The bands have a gap of 0.97 eV, against a gap of 1.04 eV without spin–orbit coupling.", "Within 0.3 eV of their bottom, the conduction bands have minima at Γ (one valley).", "The undoped values hang on the gap, and the coefficient above all on the assumption that electrons and holes have the same relaxation time. At 600 and 900 K they hold only for a perfect crystal, since a real one's defects can outnumber so few carriers. At 600 K the coefficient can be tens of μV/K off, since the sums count no state over 18 kT from the Fermi level. At 300 K the gap is too wide for the sums to give them.", "A null Seebeck coefficient at one doping is where the Fermi level would lie over 0.5 eV beyond the gap, which wasn't calculated.", "The highest power factor is sought among the dopings of 10¹⁷ to 10²¹ per cm³ that give the coefficient the carriers' own sign, and leave the Fermi level within 0.5 eV of the gap. At 300, 600 and 900 K it is still rising at one of those limits. At 300 and 600 K its coefficient is under 100 μV/K in size, so the carriers' own conduction of heat would leave a poor thermoelectric.", "The remaining notes are on the crystal's structure and ground state.", "At its size, the gap in r²SCAN+rVV10 is typically 20 to 40% too narrow, by our tests, and can be under half the real one."]}, "run_times": {"this_property": ["r²SCAN single point, 2 runs (8 atoms): 5 s (75 k-points) and 12 s (200 k-points) on 4 vCPUs.", "r²SCAN single point with band energies, 2 runs (8 atoms, 75 k-points): 17 s (bands at 3 k-points) and 23 s (bands at 49 k-points) on 4 vCPUs.", "r²SCAN+SOC single point with band energies, 4 runs (8 atoms, 75 k-points): from 11 s (bands at 16 k-points) to 27 s (bands at 64 k-points) on 16 vCPUs (AMD EPYC), summing to 71 s.", "BoltzTraP2, band interpolation and Boltzmann transport (8 atoms, 16 bands, 115 irreducible k-points): 10 s on 4 vCPUs (Intel Xeon).", "BoltzTraP2, band interpolation and search for valleys (8 atoms, 16 bands, 115 irreducible k-points): 8 s on 4 vCPUs (AMD EPYC).", "Together these used 24 vCPU-minutes."]}}